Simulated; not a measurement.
{"material": "amorphous Ti₀.₇Nb₀.₃O₁.₈₄N₀.₂ on GaN", "family": "amorphous insulators on GaN and silicon carbide", "design": {"channel": "GaN", "host": "Ti", "guest": "Nb", "share": 0.3, "nitrogen": 0.1}, "what": "one periodic stack of amorphous Ti₀.₇Nb₀.₃O₁.₈₄N₀.₂ and GaN(0001), with two interfaces", "formula": "Ga120Nb11Ti26H18N129O75", "method": "Quenched from the melt with the learned potential PET-MAD, and partly relaxed in r²SCAN with the channel's inner planes held. The barriers use this stack's line-up, HSE06 edges for the channel, and dielectric-dependent PBE0 edges for the vibrating glass. The channel is two mirrored halves, whose backs are capped with hydrogen and face each other across a gap.", "check_against_measurements": {"summary": "Barriers for holes were compared with 18 photoemission values from three groups, mostly of simple oxides on GaN. A change of insulator within one group's values was 0.63 eV off, against 1.03 eV for predicting no change, but among the metal oxides alone it was hardly better than predicting no change. Barriers for electrons failed the same check (1.6 eV off, no better than no change), and oxynitrides, the interface's own dipole and the other properties are unchecked.", "properties": {"barrier for holes": {"bar": "missed, with an error in a change of 0.63 eV, where 0.5 was allowed and predicting no change gives 1.03", "least_change_taken_as_resolved": "0.65 eV"}}, "failed": {"barrier for electrons": "an error in a change of 1.63 eV, against a bar of 0.50 and 1.60 for predicting no change"}}, "known_limit": "Against 12 measured cases on GaN and SiC, ten of this method's conduction edges were within about 0.8 eV, as often high as low. MgO's was about 3 eV too low, and that of an oxide of Al and Ti 1.5 eV too high. So a change in the barrier for electrons between insulators was no better than predicting none.", "caveats": ["By our own rule, a cell is partly crystallised if its cations' strongest Bragg peak is over half a perfect crystal's. Glassy ones have 0.15 to 0.4 of it, and some lie between.", "The hybrid's gaps of these glasses can miss those of real films by about 2 eV either way. Silica's is 9.9 eV against a measured 8.9 (Afanas'ev and Stesmans, 2000), and MgO's barriers on GaN are 2.3 eV for holes and 0.1 for electrons, against a measured 1.2 and 2.8 (Supardan and colleagues, 2019)."], "against_photoemission": "This very pair wasn't compared. In the check's TiO₂ on GaN, the insulator's conduction edge over the channel's valence edge is 0.53 eV above one group's measured value, and the barrier for holes is 0.34 eV above one group's measured value. Nitrogen moves the valence edge, and this design may miss by another amount.", "quench_ps": 13.8, "partly_crystallised": false, "strongest_bragg_peak_of_the_cations": 0.421, "barriers_ev": {"electrons": 0.542, "holes": 0.406}, "r2scan_gap_at_one_k_point_ev": 1.744, "largest_force_left_ev_angstrom": 0.158, "structure_from_learned_potential": {"lattice_angstrom": [[9.567, 5.524, 0.0], [-9.567, 5.524, 0.0], [0.0, 0.0, 47.629]], "sites_fractional": [["Ga", 0.9984, 0.5027, 0.5885], ["Ga", 0.1659, 0.8357, 0.5885], ["Ga", 0.9985, 0.0053, 0.5903], ["Ga", 0.1657, 0.3351, 0.5881], ["Ga", 0.3297, 0.6682, 0.589], ["Ga", 0.3308, 0.1679, 0.5906], ["Ga", 0.4968, 0.5014, 0.5878], ["Ga", 0.6659, 0.8314, 0.5911], ["Ga", 0.4989, 0.0033, 0.5891], ["Ga", 0.6665, 0.3352, 0.5891], ["Ga", 0.8279, 0.6651, 0.5887], ["Ga", 0.8291, 0.1649, 0.5903], ["N", 0.1643, 0.6683, 0.5749], ["N", 0.3315, 0.0029, 0.5759], ["N", 0.1661, 0.1682, 0.5753], ["N", 0.3298, 0.5023, 0.5746], ["N", 0.4996, 0.8348, 0.5771], ["N", 0.4983, 0.3328, 0.5766], ["N", 0.6647, 0.6673, 0.5747], ["N", 0.8301, 0.9993, 0.5765], ["N", 0.6661, 0.1693, 0.5751], ["N", 0.8316, 0.5006, 0.5751], ["N", 0.9967, 0.8355, 0.5772], ["N", 0.9965, 0.3334, 0.5767], ["Ga", 0.1666, 0.6667, 0.5343], ["Ga", 0.3334, 0.0009, 0.5349], ["Ga", 0.1669, 0.1667, 0.5347], ["Ga", 0.3328, 0.5004, 0.5342], ["Ga", 0.5005, 0.8335, 0.5353], ["Ga", 0.4997, 0.3328, 0.535], ["Ga", 0.6665, 0.6672, 0.5344], ["Ga", 0.8327, 0.9997, 0.5353], ["Ga", 0.667, 0.1672, 0.5347], ["Ga", 0.8329, 0.4999, 0.5344], ["Ga", 0.9994, 0.8339, 0.5352], ["Ga", 0.9992, 0.333, 0.535], ["N", 0.0, 0.5, 0.5211], ["N", 0.1667, 0.8333, 0.5211], ["N", 0.0, 0.0, 0.5211], ["N", 0.1667, 0.3333, 0.5211], ["N", 0.3333, 0.6667, 0.5211], ["N", 0.3333, 0.1667, 0.5211], ["N", 0.5, 0.5, 0.5211], ["N", 0.6667, 0.8333, 0.5211], ["N", 0.5, 0.0, 0.5211], ["N", 0.6667, 0.3333, 0.5211], ["N", 0.8333, 0.6667, 0.5211], ["N", 0.8333, 0.1667, 0.5211], ["Ga", 0.0, 0.5, 0.48], ["Ga", 0.1667, 0.8333, 0.48], ["Ga", 0.0, 0.0, 0.48], ["Ga", 0.1667, 0.3333, 0.48], ["Ga", 0.3333, 0.6667, 0.48], ["Ga", 0.3333, 0.1667, 0.48], ["Ga", 0.5, 0.5, 0.48], ["Ga", 0.6667, 0.8333, 0.48], ["Ga", 0.5, 0.0, 0.48], ["Ga", 0.6667, 0.3333, 0.48], ["Ga", 0.8333, 0.6667, 0.48], ["Ga", 0.8333, 0.1667, 0.48], ["N", 0.1667, 0.6667, 0.4666], ["N", 0.3333, 1.0, 0.4666], ["N", 0.1667, 0.1667, 0.4666], ["N", 0.3333, 0.5, 0.4666], ["N", 0.5, 0.8333, 0.4666], ["N", 0.5, 0.3333, 0.4666], ["N", 0.6667, 0.6667, 0.4666], ["N", 0.8333, 1.0, 0.4666], ["N", 0.6667, 0.1667, 0.4666], ["N", 0.8333, 0.5, 0.4666], ["N", 0.0, 0.8333, 0.4666], ["N", 1.0, 0.3333, 0.4666], ["Ga", 0.1667, 0.6667, 0.4255], ["Ga", 0.3333, 1.0, 0.4255], ["Ga", 0.1667, 0.1667, 0.4255], ["Ga", 0.3333, 0.5, 0.4255], ["Ga", 0.5, 0.8333, 0.4255], ["Ga", 0.5, 0.3333, 0.4255], ["Ga", 0.6667, 0.6667, 0.4255], ["Ga", 0.8333, 1.0, 0.4255], ["Ga", 0.6667, 0.1667, 0.4255], ["Ga", 0.8333, 0.5, 0.4255], ["Ga", 0.0, 0.8333, 0.4255], ["Ga", 1.0, 0.3333, 0.4255], ["N", 0.0, 0.5, 0.4121], ["N", 0.1667, 0.8333, 0.4121], ["N", 0.0, 0.0, 0.4121], ["N", 0.1667, 0.3333, 0.4121], ["N", 0.3333, 0.6667, 0.4121], ["N", 0.3333, 0.1667, 0.4121], ["N", 0.5, 0.5, 0.4121], ["N", 0.6667, 0.8333, 0.4121], ["N", 0.5, 0.0, 0.4121], ["N", 0.6667, 0.3333, 0.4121], ["N", 0.8333, 0.6667, 0.4121], ["N", 0.8333, 0.1667, 0.4121], ["Ga", 0.0, 0.5, 0.371], ["Ga", 0.1667, 0.8333, 0.371], ["Ga", 0.0, 0.0, 0.371], ["Ga", 0.1667, 0.3333, 0.371], ["Ga", 0.3333, 0.6667, 0.371], ["Ga", 0.3333, 0.1667, 0.371], ["Ga", 0.5, 0.5, 0.371], ["Ga", 0.6667, 0.8333, 0.371], ["Ga", 0.5, 0.0, 0.371], ["Ga", 0.6667, 0.3333, 0.371], ["Ga", 0.8333, 0.6667, 0.371], ["Ga", 0.8333, 0.1667, 0.371], ["N", 0.1667, 0.6667, 0.3575], ["N", 0.3333, 1.0, 0.3575], ["N", 0.1667, 0.1667, 0.3575], ["N", 0.3333, 0.5, 0.3575], ["N", 0.5, 0.8333, 0.3575], ["N", 0.5, 0.3333, 0.3575], ["N", 0.6667, 0.6667, 0.3575], ["N", 0.8333, 1.0, 0.3575], ["N", 0.6667, 0.1667, 0.3575], ["N", 0.8333, 0.5, 0.3575], ["N", 0.0, 0.8333, 0.3575], ["N", 1.0, 0.3333, 0.3575], ["H", 0.3333, 1.0, 0.3361], ["H", 0.1667, 0.1667, 0.3361], ["H", 0.3333, 0.5, 0.3361], ["H", 0.5, 0.8333, 0.3361], ["H", 0.6667, 0.6667, 0.3361], ["H", 0.6667, 0.1667, 0.3361], ["H", 0.8333, 0.5, 0.3361], ["H", 0.0, 0.8333, 0.3361], ["H", 1.0, 0.3333, 0.3361], ["Ga", 0.9989, 0.4981, 0.0004], ["Ga", 0.1686, 0.8351, 0.0004], ["Ga", 0.0049, 0.0017, 0.0029], ["Ga", 0.1693, 0.334, 0.0014], ["Ga", 0.3354, 0.6667, 0.0004], ["Ga", 0.3396, 0.1705, 0.9999], ["Ga", 0.5035, 0.5026, 0.0001], ["Ga", 0.6703, 0.8364, 0.9998], ["Ga", 0.4988, 0.9982, 0.9986], ["Ga", 0.6702, 0.3385, 0.9994], ["Ga", 0.8356, 0.6679, 0.0021], ["Ga", 0.8366, 0.1664, 0.9997], ["N", 0.1675, 0.6667, 0.0127], ["N", 0.3367, 0.0021, 0.0136], ["N", 0.1728, 0.169, 0.0141], ["N", 0.3356, 0.5009, 0.0139], ["N", 0.5021, 0.8352, 0.0132], ["N", 0.5042, 0.3363, 0.0138], ["N", 0.668, 0.6702, 0.0141], ["N", 0.8359, 0.0012, 0.0141], ["N", 0.6675, 0.1671, 0.0111], ["N", 0.8346, 0.4998, 0.0147], ["N", 0.0034, 0.8344, 0.0144], ["N", 0.0013, 0.332, 0.0141], ["Ga", 0.1667, 0.6665, 0.0542], ["Ga", 0.3342, 0.0006, 0.0544], ["Ga", 0.1682, 0.1675, 0.0549], ["Ga", 0.334, 0.5003, 0.0547], ["Ga", 0.5005, 0.8338, 0.0543], ["Ga", 0.5008, 0.3339, 0.0545], ["Ga", 0.6664, 0.6672, 0.0547], ["Ga", 0.8331, 0.0001, 0.0548], ["Ga", 0.6666, 0.1667, 0.0536], ["Ga", 0.8332, 0.4994, 0.055], ["Ga", 0.0006, 0.8331, 0.0551], ["Ga", 0.0, 0.333, 0.0547], ["N", 0.0, 0.5, 0.068], ["N", 0.1667, 0.8333, 0.068], ["N", 0.0, 0.0, 0.068], ["N", 0.1667, 0.3333, 0.068], ["N", 0.3333, 0.6667, 0.068], ["N", 0.3333, 0.1667, 0.068], ["N", 0.5, 0.5, 0.068], ["N", 0.6667, 0.8333, 0.068], ["N", 0.5, 0.0, 0.068], ["N", 0.6667, 0.3333, 0.068], ["N", 0.8333, 0.6667, 0.068], ["N", 0.8333, 0.1667, 0.068], ["Ga", 0.0, 0.5, 0.1091], ["Ga", 0.1667, 0.8333, 0.1091], ["Ga", 0.0, 0.0, 0.1091], ["Ga", 0.1667, 0.3333, 0.1091], ["Ga", 0.3333, 0.6667, 0.1091], ["Ga", 0.3333, 0.1667, 0.1091], ["Ga", 0.5, 0.5, 0.1091], ["Ga", 0.6667, 0.8333, 0.1091], ["Ga", 0.5, 0.0, 0.1091], ["Ga", 0.6667, 0.3333, 0.1091], ["Ga", 0.8333, 0.6667, 0.1091], ["Ga", 0.8333, 0.1667, 0.1091], ["N", 0.1667, 0.6667, 0.1225], ["N", 0.3333, 1.0, 0.1225], ["N", 0.1667, 0.1667, 0.1225], ["N", 0.3333, 0.5, 0.1225], ["N", 0.5, 0.8333, 0.1225], ["N", 0.5, 0.3333, 0.1225], ["N", 0.6667, 0.6667, 0.1225], ["N", 0.8333, 1.0, 0.1225], ["N", 0.6667, 0.1667, 0.1225], ["N", 0.8333, 0.5, 0.1225], ["N", 0.0, 0.8333, 0.1225], ["N", 1.0, 0.3333, 0.1225], ["Ga", 0.1667, 0.6667, 0.1636], ["Ga", 0.3333, 1.0, 0.1636], ["Ga", 0.1667, 0.1667, 0.1636], ["Ga", 0.3333, 0.5, 0.1636], ["Ga", 0.5, 0.8333, 0.1636], ["Ga", 0.5, 0.3333, 0.1636], ["Ga", 0.6667, 0.6667, 0.1636], ["Ga", 0.8333, 1.0, 0.1636], ["Ga", 0.6667, 0.1667, 0.1636], ["Ga", 0.8333, 0.5, 0.1636], ["Ga", 0.0, 0.8333, 0.1636], ["Ga", 1.0, 0.3333, 0.1636], ["N", 0.0, 0.5, 0.177], ["N", 0.1667, 0.8333, 0.177], ["N", 0.0, 0.0, 0.177], ["N", 0.1667, 0.3333, 0.177], ["N", 0.3333, 0.6667, 0.177], ["N", 0.3333, 0.1667, 0.177], ["N", 0.5, 0.5, 0.177], ["N", 0.6667, 0.8333, 0.177], ["N", 0.5, 0.0, 0.177], ["N", 0.6667, 0.3333, 0.177], ["N", 0.8333, 0.6667, 0.177], ["N", 0.8333, 0.1667, 0.177], ["Ga", 0.0, 0.5, 0.2181], ["Ga", 0.1667, 0.8333, 0.2181], ["Ga", 0.0, 0.0, 0.2181], ["Ga", 0.1667, 0.3333, 0.2181], ["Ga", 0.3333, 0.6667, 0.2181], ["Ga", 0.3333, 0.1667, 0.2181], ["Ga", 0.5, 0.5, 0.2181], ["Ga", 0.6667, 0.8333, 0.2181], ["Ga", 0.5, 0.0, 0.2181], ["Ga", 0.6667, 0.3333, 0.2181], ["Ga", 0.8333, 0.6667, 0.2181], ["Ga", 0.8333, 0.1667, 0.2181], ["N", 0.1667, 0.6667, 0.2316], ["N", 0.3333, 1.0, 0.2316], ["N", 0.1667, 0.1667, 0.2316], ["N", 0.3333, 0.5, 0.2316], ["N", 0.5, 0.8333, 0.2316], ["N", 0.5, 0.3333, 0.2316], ["N", 0.6667, 0.6667, 0.2316], ["N", 0.8333, 1.0, 0.2316], ["N", 0.6667, 0.1667, 0.2316], ["N", 0.8333, 0.5, 0.2316], ["N", 0.0, 0.8333, 0.2316], ["N", 1.0, 0.3333, 0.2316], ["H", 0.3333, 1.0, 0.253], ["H", 0.1667, 0.1667, 0.253], ["H", 0.3333, 0.5, 0.253], ["H", 0.5, 0.8333, 0.253], ["H", 0.6667, 0.6667, 0.253], ["H", 0.6667, 0.1667, 0.253], ["H", 0.8333, 0.5, 0.253], ["H", 0.0, 0.8333, 0.253], ["H", 1.0, 0.3333, 0.253], ["O", 0.8019, 0.1538, 0.6286], ["O", 0.6035, 0.117, 0.6825], ["O", 0.8421, 0.3465, 0.6779], ["Ti", 0.8624, 0.6933, 0.6931], ["O", 0.1715, 0.3369, 0.962], ["N", 0.9679, 0.4615, 0.9616], ["Ti", 0.6279, 0.6464, 0.6482], ["Ti", 0.1897, 0.1864, 0.9361], ["N", 0.0029, 0.0157, 0.7372], ["Ti", 0.8363, 0.5102, 0.6486], ["O", 0.4407, 0.3705, 0.7957], ["N", 0.7168, 0.5581, 0.9163], ["Ti", 0.8796, 0.0002, 0.9412], ["Nb", 0.8005, 0.6621, 0.7681], ["N", 0.8262, 0.6542, 0.963], ["O", 0.5123, 0.0391, 0.6268], ["O", 0.5689, 0.9599, 0.7948], ["Ti", 0.8347, 0.5222, 0.941], ["O", 0.1752, 0.434, 0.7208], ["Ti", 0.9692, 0.5157, 0.8139], ["N", 0.986, 0.6528, 0.6736], ["O", 0.1662, 0.5267, 0.6709], ["O", 0.5391, 0.1826, 0.7975], ["Nb", 0.2345, 0.9828, 0.8776], ["O", 0.914, 0.3639, 0.9077], ["Ti", 0.3523, 0.4921, 0.7064], ["O", 0.4714, 0.9676, 0.9589], ["N", 0.6838, 0.8582, 0.9592], ["O", 0.2959, 0.6478, 0.6277], ["O", 0.267, 0.6843, 0.8837], ["O", 0.5029, 0.648, 0.8626], ["Ti", 0.4978, 0.2763, 0.868], ["O", 0.7192, 0.6033, 0.808], ["Nb", 0.079, 0.5429, 0.8896], ["O", 0.4218, 0.436, 0.7337], ["O", 0.2693, 0.9333, 0.8413], ["O", 0.0456, 0.8659, 0.8791], ["O", 0.1815, 0.3437, 0.6273], ["O", 0.7032, 0.7639, 0.7668], ["O", 0.677, 0.8035, 0.6291], ["O", 0.7121, 0.5565, 0.6756], ["O", 0.0172, 0.0193, 0.9637], ["O", 0.8599, 0.1572, 0.9605], ["O", 0.6683, 0.3602, 0.9597], ["O", 0.3357, 0.3449, 0.9209], ["Ti", 0.5195, 0.8341, 0.9411], ["Ti", 0.3521, 0.3145, 0.7635], ["Nb", 0.462, 0.0068, 0.8213], ["O", 0.6729, 0.4588, 0.7665], ["O", 0.8364, 0.8394, 0.9183], ["O", 0.5319, 0.276, 0.906], ["Ti", 0.6816, 0.6659, 0.9411], ["O", 0.7976, 0.0791, 0.7148], ["Nb", 0.1709, 0.18, 0.6499], ["O", 0.8689, 0.0407, 0.7908], ["O", 0.1713, 0.4727, 0.9177], ["O", 0.3342, 0.9424, 0.9043], ["O", 0.4768, 0.6167, 0.6737], ["O", 0.7866, 0.4042, 0.8183], ["O", 0.0633, 0.4544, 0.7895], ["O", 0.565, 0.4316, 0.8462], ["Ti", 0.0369, 0.3855, 0.6925], ["Ti", 0.5067, 0.3423, 0.9391], ["O", 0.0214, 0.0524, 0.6281], ["O", 0.1664, 0.242, 0.7726], ["Ti", 0.6377, 0.6347, 0.8412], ["O", 0.4938, 0.6589, 0.9196], ["O", 0.7916, 0.6249, 0.627], ["O", 0.1306, 0.0321, 0.8094], ["O", 0.0113, 0.22, 0.6814], ["Nb", 0.1563, 0.6929, 0.6528], ["O", 0.2911, 0.364, 0.6752], ["Ti", 0.6893, 0.8891, 0.7916], ["O", 0.9221, 0.3741, 0.7277], ["Ti", 0.6631, 0.1657, 0.6445], ["O", 0.9903, 0.5316, 0.6274], ["N", 0.5074, 0.5072, 0.96], ["O", 0.8431, 0.8481, 0.6874], ["O", 0.1762, 0.8245, 0.6271], ["N", 0.3567, 0.1787, 0.9596], ["O", 0.9832, 0.6306, 0.9078], ["Nb", 0.7396, 0.2073, 0.7097], ["O", 0.3184, 0.9342, 0.7906], ["O", 0.4166, 0.6815, 0.7214], ["O", 0.4287, 0.9398, 0.7385], ["O", 0.0126, 0.1557, 0.9208], ["O", 0.36, 0.1577, 0.7534], ["Ti", 0.3546, 0.5175, 0.9381], ["O", 0.5614, 0.8992, 0.9061], ["Ti", 0.3315, 0.5098, 0.646], ["Ti", 0.8775, 0.726, 0.8952], ["O", 0.0267, 0.4886, 0.854], ["O", 0.9357, 0.5714, 0.7751], ["O", 0.2851, 0.8079, 0.6819], ["O", 0.6728, 0.803, 0.823], ["O", 0.6345, 0.2028, 0.7411], ["O", 0.1867, 0.8624, 0.9619], ["Ti", 0.0303, 0.5048, 0.7555], ["O", 0.5278, 0.1485, 0.8512], ["O", 0.3059, 0.1736, 0.8695], ["O", 0.6909, 0.3388, 0.6292], ["O", 0.7841, 0.6958, 0.8639], ["N", 0.4825, 0.5172, 0.6266], ["Ti", 0.4588, 0.7724, 0.8764], ["O", 0.982, 0.8309, 0.7798], ["O", 0.1644, 0.6753, 0.7405], ["O", 0.1217, 0.0681, 0.6829], ["O", 0.3592, 0.6665, 0.9614], ["O", 0.8488, 0.6626, 0.7303], ["O", 0.1915, 0.0438, 0.9188], ["Nb", 0.9949, 0.3367, 0.9394], ["Ti", 0.4743, 0.0947, 0.7616], ["Ti", 0.1385, 0.8725, 0.8054], ["O", 0.0457, 0.703, 0.8225], ["Nb", 0.3248, 0.7776, 0.7191], ["O", 0.4822, 0.8855, 0.8474], ["Ti", 0.6262, 0.4008, 0.802], ["Nb", 0.9503, 0.0331, 0.702], ["O", 0.3088, 0.1714, 0.6297], ["Ti", 0.3154, 0.995, 0.9413], ["Nb", 0.0318, 0.0524, 0.7769]]}, "structure_after_r2scan": {"lattice_angstrom": [[9.567, 5.524, 0.0], [-9.567, 5.524, 0.0], [0.0, 0.0, 47.629]], "sites_fractional": [["Ga", 0.9989, 0.5011, 0.5882], ["Ga", 0.1673, 0.8331, 0.589], ["Ga", 0.9998, 0.0035, 0.5897], ["Ga", 0.1668, 0.3326, 0.5881], ["Ga", 0.3296, 0.6651, 0.5891], ["Ga", 0.3318, 0.1661, 0.5901], ["Ga", 0.4981, 0.5005, 0.5876], ["Ga", 0.6664, 0.8303, 0.5908], ["Ga", 0.5003, 0.0021, 0.5894], ["Ga", 0.6672, 0.3321, 0.5891], ["Ga", 0.8287, 0.6646, 0.5875], ["Ga", 0.8304, 0.1635, 0.59], ["N", 0.165, 0.6665, 0.5749], ["N", 0.3324, 0.0006, 0.5761], ["N", 0.1672, 0.1667, 0.575], ["N", 0.3305, 0.5004, 0.5745], ["N", 0.4994, 0.8329, 0.5772], ["N", 0.4999, 0.3317, 0.5765], ["N", 0.6651, 0.6667, 0.5744], ["N", 0.8312, 0.9979, 0.5763], ["N", 0.6672, 0.1677, 0.575], ["N", 0.8316, 0.4988, 0.5749], ["N", 0.9989, 0.8341, 0.577], ["N", 0.998, 0.3323, 0.5766], ["Ga", 0.1668, 0.6667, 0.5344], ["Ga", 0.3336, 0.0005, 0.535], ["Ga", 0.167, 0.1667, 0.5346], ["Ga", 0.3328, 0.5002, 0.5342], ["Ga", 0.5003, 0.8333, 0.5355], ["Ga", 0.5, 0.3327, 0.535], ["Ga", 0.6664, 0.6672, 0.5342], ["Ga", 0.8328, 0.9995, 0.5352], ["Ga", 0.667, 0.167, 0.5346], ["Ga", 0.8328, 0.4994, 0.5343], ["Ga", 0.0001, 0.834, 0.5352], ["Ga", 0.9995, 0.3329, 0.5351], ["N", 0.0, 0.5, 0.5211], ["N", 0.1667, 0.8333, 0.5211], ["N", 0.0, 0.0, 0.5211], ["N", 0.1667, 0.3333, 0.5211], ["N", 0.3333, 0.6667, 0.5211], ["N", 0.3333, 0.1667, 0.5211], ["N", 0.5, 0.5, 0.5211], ["N", 0.6667, 0.8333, 0.5211], ["N", 0.5, 0.0, 0.5211], ["N", 0.6667, 0.3333, 0.5211], ["N", 0.8333, 0.6667, 0.5211], ["N", 0.8333, 0.1667, 0.5211], ["Ga", 0.0, 0.5, 0.48], ["Ga", 0.1667, 0.8333, 0.48], ["Ga", 0.0, 0.0, 0.48], ["Ga", 0.1667, 0.3333, 0.48], ["Ga", 0.3333, 0.6667, 0.48], ["Ga", 0.3333, 0.1667, 0.48], ["Ga", 0.5, 0.5, 0.48], ["Ga", 0.6667, 0.8333, 0.48], ["Ga", 0.5, 0.0, 0.48], ["Ga", 0.6667, 0.3333, 0.48], ["Ga", 0.8333, 0.6667, 0.48], ["Ga", 0.8333, 0.1667, 0.48], ["N", 0.1667, 0.6667, 0.4666], ["N", 0.3333, 1.0, 0.4666], ["N", 0.1667, 0.1667, 0.4666], ["N", 0.3333, 0.5, 0.4666], ["N", 0.5, 0.8333, 0.4666], ["N", 0.5, 0.3333, 0.4666], ["N", 0.6667, 0.6667, 0.4666], ["N", 0.8333, 1.0, 0.4666], ["N", 0.6667, 0.1667, 0.4666], ["N", 0.8333, 0.5, 0.4666], ["N", 0.0, 0.8333, 0.4666], ["N", 1.0, 0.3333, 0.4666], ["Ga", 0.1667, 0.6667, 0.4255], ["Ga", 0.3333, 1.0, 0.4255], ["Ga", 0.1667, 0.1667, 0.4255], ["Ga", 0.3333, 0.5, 0.4255], ["Ga", 0.5, 0.8333, 0.4255], ["Ga", 0.5, 0.3333, 0.4255], ["Ga", 0.6667, 0.6667, 0.4255], ["Ga", 0.8333, 1.0, 0.4255], ["Ga", 0.6667, 0.1667, 0.4255], ["Ga", 0.8333, 0.5, 0.4255], ["Ga", 0.0, 0.8333, 0.4255], ["Ga", 1.0, 0.3333, 0.4255], ["N", 0.0, 0.5, 0.4121], ["N", 0.1667, 0.8333, 0.4121], ["N", 0.0, 0.0, 0.4121], ["N", 0.1667, 0.3333, 0.4121], ["N", 0.3333, 0.6667, 0.4121], ["N", 0.3333, 0.1667, 0.4121], ["N", 0.5, 0.5, 0.4121], ["N", 0.6667, 0.8333, 0.4121], ["N", 0.5, 0.0, 0.4121], ["N", 0.6667, 0.3333, 0.4121], ["N", 0.8333, 0.6667, 0.4121], ["N", 0.8333, 0.1667, 0.4121], ["Ga", 0.0, 0.5, 0.371], ["Ga", 0.1667, 0.8333, 0.371], ["Ga", 0.0, 0.0, 0.371], ["Ga", 0.1667, 0.3333, 0.371], ["Ga", 0.3333, 0.6667, 0.371], ["Ga", 0.3333, 0.1667, 0.371], ["Ga", 0.5, 0.5, 0.371], ["Ga", 0.6667, 0.8333, 0.371], ["Ga", 0.5, 0.0, 0.371], ["Ga", 0.6667, 0.3333, 0.371], ["Ga", 0.8333, 0.6667, 0.371], ["Ga", 0.8333, 0.1667, 0.371], ["N", 0.1667, 0.6667, 0.3575], ["N", 0.3333, 1.0, 0.3575], ["N", 0.1667, 0.1667, 0.3575], ["N", 0.3333, 0.5, 0.3575], ["N", 0.5, 0.8333, 0.3575], ["N", 0.5, 0.3333, 0.3575], ["N", 0.6667, 0.6667, 0.3575], ["N", 0.8333, 1.0, 0.3575], ["N", 0.6667, 0.1667, 0.3575], ["N", 0.8333, 0.5, 0.3575], ["N", 0.0, 0.8333, 0.3575], ["N", 1.0, 0.3333, 0.3575], ["H", 0.3333, 1.0, 0.3361], ["H", 0.1667, 0.1667, 0.3361], ["H", 0.3333, 0.5, 0.3361], ["H", 0.5, 0.8333, 0.3361], ["H", 0.6667, 0.6667, 0.3361], ["H", 0.6667, 0.1667, 0.3361], ["H", 0.8333, 0.5, 0.3361], ["H", 0.0, 0.8333, 0.3361], ["H", 1.0, 0.3333, 0.3361], ["Ga", 0.9979, 0.4972, 0.9998], ["Ga", 0.1672, 0.8338, 0.0001], ["Ga", 0.0036, 0.0006, 0.0024], ["Ga", 0.1676, 0.333, 0.0011], ["Ga", 0.3343, 0.6657, 0.0001], ["Ga", 0.338, 0.1689, 0.9998], ["Ga", 0.5024, 0.5017, 0.9993], ["Ga", 0.6689, 0.8354, 0.9993], ["Ga", 0.4971, 0.9967, 0.9985], ["Ga", 0.6689, 0.337, 0.9992], ["Ga", 0.8343, 0.6664, 0.0014], ["Ga", 0.8348, 0.1644, 0.9996], ["N", 0.1668, 0.6657, 0.0125], ["N", 0.3352, 0.0005, 0.0135], ["N", 0.171, 0.168, 0.0138], ["N", 0.3347, 0.5, 0.0136], ["N", 0.5011, 0.834, 0.0131], ["N", 0.5031, 0.3356, 0.0136], ["N", 0.6671, 0.6691, 0.0137], ["N", 0.835, 0.9998, 0.0139], ["N", 0.6662, 0.1658, 0.0111], ["N", 0.8336, 0.4988, 0.0144], ["N", 0.0021, 0.8333, 0.0141], ["N", 0.9997, 0.3309, 0.0138], ["Ga", 0.1666, 0.6663, 0.0541], ["Ga", 0.334, 0.0003, 0.0543], ["Ga", 0.1679, 0.1673, 0.0548], ["Ga", 0.334, 0.5002, 0.0545], ["Ga", 0.5004, 0.8337, 0.0542], ["Ga", 0.5006, 0.334, 0.0543], ["Ga", 0.6663, 0.667, 0.0544], ["Ga", 0.8329, 0.9998, 0.0547], ["Ga", 0.6663, 0.1666, 0.0536], ["Ga", 0.8332, 0.4994, 0.0548], ["Ga", 0.0003, 0.833, 0.0549], ["Ga", 0.9998, 0.333, 0.0546], ["N", 0.0, 0.5, 0.068], ["N", 0.1667, 0.8333, 0.068], ["N", 0.0, 0.0, 0.068], ["N", 0.1667, 0.3333, 0.068], ["N", 0.3333, 0.6667, 0.068], ["N", 0.3333, 0.1667, 0.068], ["N", 0.5, 0.5, 0.068], ["N", 0.6667, 0.8333, 0.068], ["N", 0.5, 0.0, 0.068], ["N", 0.6667, 0.3333, 0.068], ["N", 0.8333, 0.6667, 0.068], ["N", 0.8333, 0.1667, 0.068], ["Ga", 0.0, 0.5, 0.1091], ["Ga", 0.1667, 0.8333, 0.1091], ["Ga", 0.0, 0.0, 0.1091], ["Ga", 0.1667, 0.3333, 0.1091], ["Ga", 0.3333, 0.6667, 0.1091], ["Ga", 0.3333, 0.1667, 0.1091], ["Ga", 0.5, 0.5, 0.1091], ["Ga", 0.6667, 0.8333, 0.1091], ["Ga", 0.5, 0.0, 0.1091], ["Ga", 0.6667, 0.3333, 0.1091], ["Ga", 0.8333, 0.6667, 0.1091], ["Ga", 0.8333, 0.1667, 0.1091], ["N", 0.1667, 0.6667, 0.1225], ["N", 0.3333, 1.0, 0.1225], ["N", 0.1667, 0.1667, 0.1225], ["N", 0.3333, 0.5, 0.1225], ["N", 0.5, 0.8333, 0.1225], ["N", 0.5, 0.3333, 0.1225], ["N", 0.6667, 0.6667, 0.1225], ["N", 0.8333, 1.0, 0.1225], ["N", 0.6667, 0.1667, 0.1225], ["N", 0.8333, 0.5, 0.1225], ["N", 0.0, 0.8333, 0.1225], ["N", 1.0, 0.3333, 0.1225], ["Ga", 0.1667, 0.6667, 0.1636], ["Ga", 0.3333, 1.0, 0.1636], ["Ga", 0.1667, 0.1667, 0.1636], ["Ga", 0.3333, 0.5, 0.1636], ["Ga", 0.5, 0.8333, 0.1636], ["Ga", 0.5, 0.3333, 0.1636], ["Ga", 0.6667, 0.6667, 0.1636], ["Ga", 0.8333, 1.0, 0.1636], ["Ga", 0.6667, 0.1667, 0.1636], ["Ga", 0.8333, 0.5, 0.1636], ["Ga", 0.0, 0.8333, 0.1636], ["Ga", 1.0, 0.3333, 0.1636], ["N", 0.0, 0.5, 0.177], ["N", 0.1667, 0.8333, 0.177], ["N", 0.0, 0.0, 0.177], ["N", 0.1667, 0.3333, 0.177], ["N", 0.3333, 0.6667, 0.177], ["N", 0.3333, 0.1667, 0.177], ["N", 0.5, 0.5, 0.177], ["N", 0.6667, 0.8333, 0.177], ["N", 0.5, 0.0, 0.177], ["N", 0.6667, 0.3333, 0.177], ["N", 0.8333, 0.6667, 0.177], ["N", 0.8333, 0.1667, 0.177], ["Ga", 0.0, 0.5, 0.2181], ["Ga", 0.1667, 0.8333, 0.2181], ["Ga", 0.0, 0.0, 0.2181], ["Ga", 0.1667, 0.3333, 0.2181], ["Ga", 0.3333, 0.6667, 0.2181], ["Ga", 0.3333, 0.1667, 0.2181], ["Ga", 0.5, 0.5, 0.2181], ["Ga", 0.6667, 0.8333, 0.2181], ["Ga", 0.5, 0.0, 0.2181], ["Ga", 0.6667, 0.3333, 0.2181], ["Ga", 0.8333, 0.6667, 0.2181], ["Ga", 0.8333, 0.1667, 0.2181], ["N", 0.1667, 0.6667, 0.2316], ["N", 0.3333, 1.0, 0.2316], ["N", 0.1667, 0.1667, 0.2316], ["N", 0.3333, 0.5, 0.2316], ["N", 0.5, 0.8333, 0.2316], ["N", 0.5, 0.3333, 0.2316], ["N", 0.6667, 0.6667, 0.2316], ["N", 0.8333, 1.0, 0.2316], ["N", 0.6667, 0.1667, 0.2316], ["N", 0.8333, 0.5, 0.2316], ["N", 0.0, 0.8333, 0.2316], ["N", 1.0, 0.3333, 0.2316], ["H", 0.3333, 1.0, 0.253], ["H", 0.1667, 0.1667, 0.253], ["H", 0.3333, 0.5, 0.253], ["H", 0.5, 0.8333, 0.253], ["H", 0.6667, 0.6667, 0.253], ["H", 0.6667, 0.1667, 0.253], ["H", 0.8333, 0.5, 0.253], ["H", 0.0, 0.8333, 0.253], ["H", 1.0, 0.3333, 0.253], ["O", 0.8074, 0.1539, 0.6282], ["O", 0.6044, 0.0964, 0.6832], ["O", 0.8398, 0.3179, 0.6788], ["Ti", 0.8553, 0.6762, 0.6935], ["O", 0.1674, 0.3347, 0.9618], ["N", 0.9674, 0.4632, 0.9609], ["Ti", 0.6278, 0.6471, 0.6485], ["Ti", 0.1838, 0.18, 0.9362], ["N", 0.9989, 0.9844, 0.7361], ["Ti", 0.8303, 0.5107, 0.6465], ["O", 0.436, 0.3465, 0.7956], ["N", 0.7142, 0.5545, 0.9157], ["Ti", 0.8739, 0.9946, 0.9408], ["Nb", 0.7977, 0.6417, 0.7688], ["N", 0.8241, 0.6527, 0.9622], ["O", 0.5215, 0.0412, 0.6268], ["O", 0.566, 0.9488, 0.7932], ["Ti", 0.8315, 0.5184, 0.9408], ["O", 0.1754, 0.4071, 0.719], ["Ti", 0.9645, 0.495, 0.8147], ["N", 0.981, 0.6417, 0.6732], ["O", 0.1538, 0.5037, 0.6693], ["O", 0.5351, 0.1617, 0.7997], ["Nb", 0.2326, 0.9758, 0.8779], ["O", 0.9072, 0.3576, 0.9084], ["Ti", 0.3523, 0.4692, 0.7068], ["O", 0.4681, 0.9651, 0.9589], ["N", 0.6799, 0.8526, 0.9586], ["O", 0.2932, 0.6363, 0.6276], ["O", 0.2643, 0.6756, 0.8828], ["O", 0.4995, 0.6328, 0.8626], ["Ti", 0.4945, 0.2648, 0.8688], ["O", 0.7132, 0.5854, 0.808], ["Nb", 0.0765, 0.5359, 0.8896], ["O", 0.4187, 0.4027, 0.733], ["O", 0.2669, 0.9178, 0.8423], ["O", 0.043, 0.8638, 0.8782], ["O", 0.186, 0.335, 0.6269], ["O", 0.7018, 0.7463, 0.7667], ["O", 0.6736, 0.8016, 0.6287], ["O", 0.7085, 0.5443, 0.6741], ["O", 0.0132, 0.0143, 0.9632], ["O", 0.8549, 0.1533, 0.9604], ["O", 0.665, 0.3585, 0.9597], ["O", 0.3312, 0.3397, 0.9212], ["Ti", 0.5144, 0.8311, 0.9411], ["Ti", 0.3504, 0.2827, 0.7632], ["Nb", 0.4592, 0.9891, 0.8231], ["O", 0.67, 0.4373, 0.7673], ["O", 0.8325, 0.8364, 0.9173], ["O", 0.5269, 0.27, 0.9069], ["Ti", 0.6817, 0.6633, 0.9407], ["O", 0.803, 0.059, 0.7138], ["Nb", 0.1725, 0.1683, 0.6499], ["O", 0.8653, 0.0205, 0.7893], ["O", 0.1661, 0.4647, 0.9173], ["O", 0.3296, 0.9334, 0.9051], ["O", 0.4757, 0.6092, 0.6733], ["O", 0.7823, 0.3842, 0.8188], ["O", 0.0565, 0.4319, 0.7904], ["O", 0.5637, 0.4174, 0.8461], ["Ti", 0.0329, 0.3618, 0.6914], ["Ti", 0.5002, 0.3375, 0.9396], ["O", 0.0239, 0.0442, 0.6276], ["O", 0.163, 0.2108, 0.7704], ["Ti", 0.6332, 0.6194, 0.841], ["O", 0.4799, 0.6521, 0.9179], ["O", 0.7936, 0.6283, 0.6259], ["O", 0.128, 0.0112, 0.8087], ["O", 0.0152, 0.1993, 0.6792], ["Nb", 0.1522, 0.6778, 0.6527], ["O", 0.2971, 0.3525, 0.6743], ["Ti", 0.6847, 0.8725, 0.7905], ["O", 0.9229, 0.3526, 0.7279], ["Ti", 0.6707, 0.1626, 0.6458], ["O", 0.988, 0.5267, 0.6269], ["N", 0.5061, 0.5065, 0.9591], ["O", 0.8393, 0.8304, 0.6851], ["O", 0.1784, 0.8137, 0.6272], ["N", 0.3508, 0.1738, 0.9596], ["O", 0.98, 0.6262, 0.9065], ["Nb", 0.7391, 0.1832, 0.7106], ["O", 0.3161, 0.9077, 0.7923], ["O", 0.4127, 0.6559, 0.722], ["O", 0.4267, 0.9147, 0.7388], ["O", 0.008, 0.1508, 0.9207], ["O", 0.3664, 0.1303, 0.7544], ["Ti", 0.3471, 0.5123, 0.9378], ["O", 0.5595, 0.8937, 0.9062], ["Ti", 0.3325, 0.5007, 0.6461], ["Ti", 0.876, 0.7224, 0.8946], ["O", 0.0244, 0.4724, 0.8547], ["O", 0.9295, 0.5502, 0.7758], ["O", 0.2803, 0.7813, 0.6829], ["O", 0.6648, 0.7837, 0.8217], ["O", 0.6396, 0.1777, 0.7435], ["O", 0.1802, 0.8562, 0.9615], ["Ti", 0.0211, 0.4804, 0.7565], ["O", 0.5192, 0.1304, 0.8537], ["O", 0.3029, 0.1651, 0.8686], ["O", 0.694, 0.3351, 0.6291], ["O", 0.7846, 0.6877, 0.8629], ["N", 0.4864, 0.5152, 0.6264], ["Ti", 0.4568, 0.756, 0.8776], ["O", 0.9839, 0.8099, 0.7789], ["O", 0.1575, 0.6473, 0.7405], ["O", 0.1243, 0.0487, 0.6819], ["O", 0.3559, 0.6635, 0.9612], ["O", 0.8353, 0.6367, 0.7306], ["O", 0.1907, 0.0417, 0.9182], ["Nb", 0.989, 0.3315, 0.9396], ["Ti", 0.482, 0.0667, 0.7634], ["Ti", 0.1367, 0.852, 0.8061], ["O", 0.0403, 0.6827, 0.8231], ["Nb", 0.3202, 0.7517, 0.72], ["O", 0.4877, 0.8713, 0.8479], ["Ti", 0.6204, 0.3803, 0.8029], ["Nb", 0.9529, 0.0128, 0.7009], ["O", 0.3115, 0.1654, 0.6289], ["Ti", 0.3107, 0.9902, 0.9415], ["Nb", 0.0256, 0.0235, 0.7759]]}, "definitions": "The barrier for holes is the channel's valence edge less the insulator's, and that for electrons is the insulator's conduction edge less the channel's. By our own rule, the glass's valence edge passes over one filled level for every 20 anions, which in oxides usually puts it 0.2 to 0.7 eV under the highest, and with nitrogen can put it further. Its conduction edge passes over up to as many empty levels that are spread over fewer than ten atoms.", "run_times": ["r²SCAN and HSE06 on the channel's crystal (4 atoms): 11 s on 16 vCPUs (Intel Xeon).", "melt, quench and vibrations of the glass with PET-MAD, 6 runs (101 atoms): 1,855 to 2,249 s each on 4 vCPUs (AMD EPYC).", "r²SCAN relaxation of the glass in the DFT code, 6 runs (101 atoms): 320 to 1,122 s each on 16 vCPUs (Intel Xeon).", "levels of the glass in the DFT code, once with HSE06 and twice with dielectric-dependent PBE0, 6 runs (101 atoms): 328 to 439 s each on 16 vCPUs (Intel Xeon).", "melt and quench of the insulator on the channel with PET-MAD, 10 runs (289 atoms): 892 to 1,860 s each on 16 vCPUs (AMD EPYC, Intel Xeon).", "r²SCAN relaxation of the stack in the DFT code, 10 runs (379 atoms): 463 to 1,381 s each on 16 vCPUs (Intel Xeon)."]}